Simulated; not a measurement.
{"formula": "La3SbN", "space_group": "Cmmm", "property": "electric field gradients and quadrupole couplings", "method": {"name": "r²SCAN+rVV10", "program": "dft", "known_error": "These runs use the DFT code's usual PAW data, as the ground state did."}, "notes": ["The gradients are for atoms at rest. Vzz is the tensor's principal value of largest size. A coupling is the size of eQVzz/h, for the isotope's tabulated quadrupole moment Q (Stone, IAEA, INDC(NDS)-0833, 2021). A site's number counts its element's sites in the structure's order.", "Spin–orbit coupling is left out, which can move the gradients at and beside Sb. In our tests it moved some heavy elements' by next to nothing, and Bi's in Bi₂Se₃ by over half.", "At La1, La2, La3 and N, a coarser mesh of k-points may change the gradient by up to a quarter, or by 0.04 × 10²¹ V/m² where it is small.", "The gradients are those of the magnetic state, whose order, uneven filling of the orbitals or slight distortion can give a site a gradient or an asymmetry that the structure's symmetry forbids. Where it makes a site's atoms differ, the largest is given. An NQR line leaves out the hyperfine field of that order, which would split it."], "caution": "The crystal's structure or ground state is in some doubt; see the notes after the results.", "structure": {"cell": {"a": 6.96, "b": 15.076, "c": 4.972}, "sites": [["La", "4e", 0.25, 0.25, 0], ["La", "4g", 0.252, 0, 0], ["La", "4j", 0, 0.1384, 0.5], ["Sb", "4j", 0, 0.3639, 0.5], ["N", "4i", 0, 0.1126, 0]], "relaxed_in": "r²SCAN+rVV10", "starting_structure": "a calculated one from the Alexandria database"}, "values": {"sites": {"La1": {"Vzz_1e21_V_per_m2": -16.2, "asymmetry": 0.19, "isotope": "139La", "quadrupole_coupling_size_MHz": 80.8, "highest_NQR_line_MHz": 17.3}, "La2": {"Vzz_1e21_V_per_m2": -12.7, "asymmetry": 0.49, "isotope": "139La", "quadrupole_coupling_size_MHz": 63.1, "highest_NQR_line_MHz": 13.2}, "La3": {"Vzz_1e21_V_per_m2": -28.8, "asymmetry": 0.12, "isotope": "139La", "quadrupole_coupling_size_MHz": 143, "highest_NQR_line_MHz": 30.7}, "Sb": {"Vzz_1e21_V_per_m2": -2.84, "asymmetry": 0.73, "Vzz_axis": "along a (towards a neighbouring La)", "isotope": "121Sb", "quadrupole_coupling_size_MHz": 37.3, "highest_NQR_line_MHz": 10.3}, "N": {"Vzz_1e21_V_per_m2": -1.07, "asymmetry": 0.15, "isotope": "14N", "quadrupole_coupling_size_MHz": 0.527, "highest_NQR_line_MHz": 0.416}}}, "ground_state": {"method": "r²SCAN+rVV10", "program": "dft", "energy_above_hull_meV_per_atom": 45, "magnetic_order": "antiferromagnetic"}, "notes_on_the_results": {"notes": ["By Löwdin's projections in the DFT code, Sb's p orbital along the axis of Vzz holds 1.25 electrons, and the two across it 1.24 each on average. These counts move charge from anions to cations, so they compare only between sites with like neighbours, and to about 0.03 electron. In our tests an imbalance of under 0.2 electron followed the gradient poorly.", "The remaining notes are on the crystal's structure and ground state.", "Another structure of this formula, one from OQMD in space group P6_3/mmc, lies 25 meV per atom below the crystal.", "Only some starts reach its moments, and DFT often gives such a metal moments that the real one lacks, so this one's may not be real."]}, "run_times": {"this_property": ["r²SCAN+rVV10 single point with electric field gradients (20 atoms, 396 k-points, spin-polarised): 98 s on 16 vCPUs (AMD EPYC).", "r²SCAN+rVV10 single point with electric field gradients on a coarser k-mesh as a check (20 atoms, 168 k-points, spin-polarised): 2.6 min on 16 vCPUs (Intel Xeon).", "r²SCAN+rVV10 single point, 2 runs (20 atoms, 192 k-points, spin-polarised): 3.3 to 4.2 min each on 16 vCPUs (Intel Xeon).", "Together these used 3.1 vCPU-hours."]}}